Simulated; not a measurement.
{"formula": "Co2Zn", "space_group": "C2/m", "property": "electric field gradients and quadrupole couplings", "method": {"name": "r²SCAN", "program": "dft", "known_error": "In our tests on 74 crystals, none a known magnet or with a U, 83 quadrupole couplings lay typically 10% from the measured ones, but small ones can be far off, and in four salts with nearly degenerate d orbitals Fe's Mössbauer splittings were mostly 1.6 to 3 times too large."}, "notes": ["The gradients are for atoms at rest. Vzz is the tensor's principal value of largest size. A coupling is the size of eQVzz/h, for the isotope's tabulated quadrupole moment Q (Stone, IAEA, INDC(NDS)-0833, 2021). A site's number counts its element's sites in the structure's order.", "The gradients are those of the magnetic state, whose order, uneven filling of the orbitals or slight distortion can give a site a gradient or an asymmetry that the structure's symmetry forbids. Where it makes a site's atoms differ, the largest is given. An NQR line leaves out the hyperfine field of that order, which would split it.", "The remaining notes are on the crystal's structure and ground state.", "r²SCAN puts the magnetic metals Cr, Fe and Co too low in energy beside many of their compounds, so one that has been made can seem unstable, most of all where that element is among its competing phases.", "r²SCAN can give a metal moments that are too large, or that the real one lacks, and can choose the wrong order."], "caution": "Some of these results are doubtful; see the notes after them.", "values": {"sites": {"Co1": {"Vzz_1e21_V_per_m2": -0.48, "asymmetry": 0.65, "Vzz_axis": "towards a neighbouring Co", "isotope": "59Co", "quadrupole_coupling_size_MHz": 4.89, "highest_NQR_line_MHz": 1.0}, "Co2": {"Vzz_1e21_V_per_m2": 2.74, "asymmetry": 0.71, "Vzz_axis": "at 42° to its shortest bond (to Co)", "isotope": "59Co", "quadrupole_coupling_size_MHz": 27.8, "highest_NQR_line_MHz": 5.65}, "Zn": {"Vzz_1e21_V_per_m2": -2.32, "asymmetry": 0.82, "isotope": "67Zn", "quadrupole_coupling_size_MHz": 6.85, "highest_NQR_line_MHz": 1.87}}}, "structure": {"cell": {"a": 9.33, "b": 2.54, "c": 6.025, "beta": 105.44}, "sites": [["Co", "4i", 0.026, 0, 0.2918], ["Co", "4i", 0.3663, 0, 0.9734], ["Zn", "4i", 0.309, 0, 0.3594]], "relaxed_in": "r²SCAN", "starting_structure": "a calculated one from the Alexandria database"}, "ground_state": {"method": "r²SCAN", "program": "dft", "energy_above_hull_meV_per_atom": 83, "magnetic_order": "ferromagnetic"}, "notes_on_the_results": {"notes": ["By Löwdin's projections, Co1's d orbitals hold 7.89 electrons, and dxy + dx²−y² − (dxz + dyz)/2 − dz² is +0.02, with z along the axis of Vzz; Co2's d orbitals hold 7.82 electrons, and dxy + dx²−y² − (dxz + dyz)/2 − dz² is +0.05, with z along the axis of Vzz. These counts move charge from anions to cations, so they compare only between sites with like neighbours, and to about 0.03 electron. A positive imbalance makes Vzz more positive, but uneven p orbitals, which aren't counted, often outweigh it.", "At Zn, a coarser mesh of k-points may change the gradient by up to a quarter, or by 0.04 × 10²¹ V/m² where it is small.", "Where the asymmetry is near 1, Vzz's sign and axis say little.", "The remaining notes are on the crystal's structure and ground state.", "Another structure of this formula, one from Alexandria in space group I4/mmm, lies 33 meV per atom below the crystal."]}, "run_times": {"this_property": ["r²SCAN single point with electric field gradients, 2 runs (6 atoms, spin-polarised): 96 s (3,240 k-points) and 3.8 min (6,144 k-points) on 16 vCPUs (Intel Xeon).", "r²SCAN single point (6 atoms, 1,440 k-points, spin-polarised): 61 s on 16 vCPUs (Intel Xeon).", "Together these used 1.7 vCPU-hours."]}}